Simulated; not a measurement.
{"formula": "Na5InS4", "space_group": "P2_1/m", "property": "Bader charges", "method": {"name": "r²SCAN, with Bader's analysis of the density", "program": "our DFT code", "known_error": "In our tests on over 100 crystals, our DFT code's and VASP's mean charges of an element differed by 0.01 e in the median, and by about 0.3 e at most, in perchlorates, where our DFT code's match a calculation with all the electrons."}, "notes": ["A Bader charge is not an oxidation state: in a salt it's usually smaller, and in an alloy it also counts how the atoms share the space.", "Our own script averages the atoms' charges, and gives any maximum of the density on a bond between two like atoms of a non-metal or metalloid to those atoms.", "The remaining notes are on the crystal's structure and ground state.", "The gap in r²SCAN is typically 20 to 30% too narrow, by our tests."], "values": {"mean_charges_e": {"Na": 0.85, "In": 1.27, "S": -1.38}, "mean_basin_volumes_Å3": {"Na": 10.0, "In": 19.3, "S": 40.6}}, "structure": {"cell": {"a": 6.77, "b": 8.768, "c": 7.821, "beta": 91.11}, "sites": [["Na", "2a", 0, 0, 0], ["Na", "2e", 0.0261, 0.25, 0.4726], ["Na", "2e", 0.331, 0.25, 0.8393], ["Na", "4f", 0.3436, 0.5202, 0.335], ["In", "2e", 0.6391, 0.25, 0.1765], ["S", "2e", 0.2714, 0.25, 0.1788], ["S", "2e", 0.7596, 0.25, 0.8798], ["S", "4f", 0.233, 0.5187, 0.6716]], "relaxed_in": "r²SCAN", "starting_structure": "a calculated one from the Materials Project"}, "ground_state": {"method": "r²SCAN", "program": "our DFT code", "energy_above_hull_meV_per_atom": 0, "magnetic_order": "none"}, "run_times": {"this_property": ["Our DFT code, r²SCAN single point with Bader charges (20 atoms, 90 k-points): 11 s on 16 vCPUs (AMD EPYC)."]}}